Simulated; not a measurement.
{"title": "HF breaking the Si–O back bond of (*O)₃SiF, on amorphous SiO₂ with 1.4 free OH per nm², at site 2", "sort": "cleavage of a back bond", "process": "chemical etching, by neutral molecules or atoms in a vacuum, with no ions, light or solvent", "equation": "(*O)₃SiF + HF(g) → (*O)₂SiF₂ + *OH", "notation": "A star marks an atom that is bound to the rest of the solid, a dot a dangling bond, and (g) one molecule or atom in the gas.", "surface": "amorphous SiO₂ with 1.4 free OH per nm². On the reacting Si atom, F took the place of OH. The values are those of this slab's site 2 alone, and a glass's other sites can differ widely, even with the same formula.", "molecules": ["HF, hydrogen fluoride"], "series": [{"series": "A molecule breaks one of a surface atom's bonds (the proton's relay: none; the surface: amorphous SiO₂ with 1.4 free OH per nm²; the site: 2; the bond: to *O (a back bond); the atom's end groups: F; the atom's bonds to the solid: 3)", "what_changes": "the etchant", "here": "HF"}, {"series": "A molecule breaks one of a surface atom's bonds (the etchant: HF; the surface: amorphous SiO₂ with 1.4 free OH per nm²; the site: 2; the bond: to *O (a back bond); the atom's end groups: F; the atom's bonds to the solid: 3)", "what_changes": "the proton's relay", "here": "none"}, {"series": "A molecule breaks one of a surface atom's bonds (the etchant: HF; the proton's relay: none; the surface: amorphous SiO₂ with 1.4 free OH per nm²; the site: 2; the bond: to *O (a back bond); the atom's bonds to the solid: 3)", "what_changes": "the atom's end groups", "here": "F"}, {"series": "A molecule breaks one of a surface atom's bonds (the etchant: HF; the proton's relay: none; the atom's end groups: F; the atom's bonds to the solid: 3; the kind of bond: one to the solid)", "what_changes": "the surface and its site, and where an atom has unlike bonds the one that breaks", "here": "amorphous SiO₂ with 1.4 free OH per nm²; site 2; (*O)₃SiF; bond to *O (a back bond)"}, {"series": "A molecule breaks one of a surface atom's bonds (the etchant: HF; the proton's relay: none; the surface: amorphous SiO₂ with 1.4 free OH per nm²; the site: 2; the atom's end groups at first: F; the kind of bond: one to the solid; the earlier steps' gas: HF)", "what_changes": "the number of earlier steps on that atom", "here": "0, (*O)₃SiF, bond to *O (a back bond)"}], "method": {"slab": "The slab was cut from a glass that the learned potential PET-MAD-S 1.6 quenched from the melt, and that r²SCAN+rVV10 relaxed to zero stress. Its lower part is held, and the cut bonds there are capped with H or OH. That potential chose which silanols to condense, and annealed the top, and r²SCAN+rVV10 then chose among several forms. For this record DFT relaxed all but the 34 held atoms of the slab's 94 (Si₂₉H₇O₅₇F), in a periodic cell of 12.05 by 12.04 Å at 91° (1.45 nm²) that is 25 Å high. The cell's sides and the held atoms' places were set beforehand, with our DFT code, another plane-wave PAW code.", "dft": "Plane-wave PAW DFT in VASP 6.6.1, with a cutoff of 500 eV, the Γ point alone, Gaussian smearing of 0.01 eV and a dipole correction. Each gas is one molecule in a box, at the same cutoff. The PAW datasets are VASP's F_GW_new, H_GW, O_GW_new and Si, whose projectors are applied in real space on slabs. Structures were converged on r²SCAN+rVV10's own forces, to 0.03 eV/Å unless a doubt says otherwise, by our optimiser, in which a learned potential only chooses the next point. Each energy is then a single point from a fresh start, with its total moment held at a whole number. Where a closed shell on a slab had orbitals that polarise easily, or a narrow gap, a start with opposed moments was tried too, and a triplet if that won, if the gap was narrow or, in r²SCAN+rVV10, if one atom had filled and empty levels close together. A molecule with a small gap was tried at other total moments. Other methods began from r²SCAN+rVV10's moments, and on a slab kept an open shell's total. The lowest state is given, and that search can miss a lower one. The values in HSE06-D3(BJ), rev-vdW-DF2 and RPBE are such single points on r²SCAN+rVV10's structures, and not those methods' own minima or saddles. RPBE has no dispersion term, so can put a state that dispersion binds, as it does a large adsorbed molecule, far too high. Short launches in RPBE start each run, seed its spins, and print the charges of r²SCAN+rVV10's orbitals, which they then hold still. Their energies and forces, of which VASP can warn, aren't used. HSE06's exact exchange is on VASP's coarser grid (PRECFOCK = Fast), which by an estimate puts about 1% of such cases off by 0.02 to 0.05 eV, or over 10% of a small value.", "search": "Paths were searched with the potential PET-MAD (PET-MAD-S 1.6, learned from r²SCAN without spin), with D3(BJ) added. From 3 choices of reacting atoms it relaxed 179 poses with the bonds half made, tried to climb from 27 of them to saddles, and drove the bonds from 16 other starts, and found 38 paths, repeats included. 5 of the lowest paths were then tried in DFT. The record gives one that runs downhill from the gas if there is one, and otherwise the lowest, preferring those without side reactions. Each saddle has a negative curvature in DFT, and was followed down on both sides. A lower path, or another reaction altogether, may exist. Any barrier between the gas and the path's start wasn't searched for in DFT. Beside those counts, a second search from 40 new starts, with another learned potential, offered DFT two further paths. The path that is given came from it. The lowest product was also sought by a second search, from new starts. Adsorbed forms were then sought again, by 113 relaxations on PET-MAD, this time also keeping those in which a proton passes to a base. DFT relaxed none of the new forms.", "clusters": "A value “on a cluster” is the slab's in HSE06-D3(BJ), plus the named method's less HSE06-D3(BJ)'s on H12F2O9Si5, which is cut from each structure around the reacting atoms, with H on its 11 cut bonds. A gas is its own cluster. Those runs are PySCF's, all-electron and scalar-relativistic (X2C), with density fitting and no counterpoise correction. The functionals are in x2c-TZVPPall with added diffuse functions, and the VV10 and rVV10 terms are evaluated on densities that were converged without them. Whatever the cluster leaves out, such as most of a molecule's binding by dispersion, stays the hybrid's. As a test of the cut, the change from r²SCAN+rVV10 to HSE06-D3(BJ) in the barrier differs by 0.01 eV between cluster and slab, or 0% of that value. In six steps of deposition, ωB97M-V's values on a cluster lay a mean 0.07 eV (6%) from its values on the whole slab in our DFT code, mostly binding more, and 0.19 eV (25%) for one adsorption.", "zero_point_terms": "They are harmonic, from the vibrations of 8 atoms at and around the reacting bonds, with all the others held. DFT's are from central differences of 0.03 Å, which soften the turning of an X–H, so that a free H₂'s or HF's reads up to about 200i cm⁻¹. "}, "known_errors": ["Where 17 saddles from the same search were set against experiments, mostly for small molecules on silicon and metals, r²SCAN+rVV10's energy from the gas was off by 0.38 eV on average (70% of their mean size), and too low in 16. Against seven measured activation energies of eliminations from silanes, halodisilanes and germanes in the gas, r²SCAN+rVV10 with zero-point terms was off by 0.18 eV on average (8%), and missed our mark on the changes between like reactions (0.28 eV off, or about 100% of their mean size). On those molecules ωB97M-V (7%) and CCSD(T) (5%) met our marks. The highest step of one atom's removal didn't predict the measured activation energies of eight whole etches of Si and SiO₂, and missed our mark. Three of those, all by halogens or their atoms, had a stage for which no path to a stable product was found, and the other five were off by 0.8 eV on average (about 80%). These checks, and any counts of repeated searches, are from calculations in our DFT code, another code. The quickest 26 of 28 steps that were searched afresh in both codes had the same sort of outcome, though in one a search found only a part of the path. Their r²SCAN+rVV10 barriers and other energies differed by a mean 0.018 eV (under 2%), and by at most 0.05 eV but for two reaction energies (0.13 and 0.28 eV), whose searches probably found different products. The other 2 weren't compared.", "In a random 44 steps with a whole barrier, a harder search from another seed moved that by a mean 0.04 eV (3%), and lowered no highest saddle by over 0.05 eV, but in two it found only a barrier 0.3 or 0.5 eV (5 or 48%) higher. Of eight with a partial or stray path, it lowered one by 1.05 eV (75% of those barriers' mean). Of 11 with no barrier, it gave a saddle in one. ", "Energies are electronic ones, extrapolated to no smearing, with no zero-point, thermal or entropy terms and no spin–orbit coupling. They hold for this slab and coverage, and the slab's size wasn't varied for this case.", "A lower adsorbed form may still lie nearby. "], "doubts": ["This is one patch of 1.5 nm² of one glass, whose sites differ from each other and from other patches'. It has strained small rings, and hollows about 5 Å deep. Its two silanols are a vicinal pair, with no hydrogen bond. One top Si is strongly flattened, and may be unusually reactive.", "Some of these results are doubtful; see the notes after them."], "reacting_bonds": {"mechanism_searched": "The reacting Si atom gains F, and the O atom from which it parts gains H.", "site_and_mechanism": "directly", "bonds_to_form": ["Si72–F95", "O91–H96"], "bonds_to_break": ["F95–H96", "Si72–O91"]}, "outcome": "One saddle was found on the path.", "values": [{"quantity": "barrier", "definition": "The energy of the saddle less that of the path's start.", "eV": {"r²SCAN+rVV10": 1.28, "HSE06-D3(BJ)": 1.36, "rev-vdW-DF2": 1.26, "RPBE": 1.48, "ωB97M-V on a cluster": 1.37}, "agreement": "The slab's 3 methods with dispersion span 0.10 eV, or 8% of r²SCAN+rVV10's value.", "zero_point_term_to_add_eV": {"r²SCAN+rVV10": -0.06}}, {"quantity": "saddle's energy from the gas", "definition": "The energy of the saddle less that of the reactants apart. It's negative where the saddle lies below the gas's level.", "eV": {"r²SCAN+rVV10": 0.65, "HSE06-D3(BJ)": 0.79, "rev-vdW-DF2": 0.68, "RPBE": 1.17, "ωB97M-V on a cluster": 0.81}, "agreement": "The slab's 3 methods with dispersion agree on the sign, and span 0.14 eV, or 22% of r²SCAN+rVV10's value. RPBE, without dispersion, has the same sign as r²SCAN+rVV10.", "zero_point_term_to_add_eV": {"r²SCAN+rVV10": 0.01}}, {"quantity": "reverse barrier", "definition": "The energy of the saddle less that of the path's end.", "eV": {"r²SCAN+rVV10": 2.82, "HSE06-D3(BJ)": 2.84, "rev-vdW-DF2": 2.51, "RPBE": 2.71, "ωB97M-V on a cluster": 2.88}, "agreement": "The slab's 3 methods with dispersion span 0.33 eV, or 12% of r²SCAN+rVV10's value.", "zero_point_term_to_add_eV": {"r²SCAN+rVV10": -0.1}}, {"quantity": "adsorption energy", "definition": "The energy of the path's start less that of the reactants apart. It's negative where the gas binds, before it reacts. Only places near the reacting sites were searched.", "eV": {"r²SCAN+rVV10": -0.63, "HSE06-D3(BJ)": -0.57, "rev-vdW-DF2": -0.58, "RPBE": -0.31, "ωB97M-V on a cluster": -0.56}, "agreement": "The slab's 3 methods with dispersion agree on the sign, and span 0.06 eV, or 10% of r²SCAN+rVV10's value. RPBE, without dispersion, has the same sign as r²SCAN+rVV10.", "zero_point_term_to_add_eV": {"r²SCAN+rVV10": 0.08}}, {"quantity": "reaction energy", "definition": "The energy of the path's end less that of the reactants apart. It's negative where the step releases energy. The product is the minimum in which this path ends, and may not be the lowest.", "eV": {"r²SCAN+rVV10": -2.17, "HSE06-D3(BJ)": -2.04, "rev-vdW-DF2": -1.83, "RPBE": -1.54, "ωB97M-V on a cluster": -2.07}, "agreement": "The slab's 3 methods with dispersion agree on the sign, and span 0.34 eV, or 16% of r²SCAN+rVV10's value. RPBE, without dispersion, has the same sign as r²SCAN+rVV10.", "zero_point_term_to_add_eV": {"r²SCAN+rVV10": 0.11}}], "rate_constants": {"about": "log₁₀ of rates in s⁻¹ over one saddle at one site, by harmonic transition-state theory. Each takes its method's energies, and r²SCAN+rVV10's quantum vibrations of the atoms that the zero-point terms cover, with those under 50 cm⁻¹ raised to that. The spread is that of the methods with dispersion. It isn't the whole error, since tunnelling, other paths, anharmonic motion and the other atoms' entropy are left out. None is given where a barrier is too low for the theory, or from a molecule that the method binds by under 3kT. They haven't been checked against measurements, and aren't rates of growth or etching.", "tables": [{"of": "From the gas over the saddle. It's for a free site and an ideal gas at 1 Torr, and holds while adsorbed molecules mostly desorb again. None is given where they would mostly fill the site. ", "rates": [{"celsius": 25, "log10_per_second": {"r²SCAN+rVV10": -8.3, "HSE06-D3(BJ)": -10.8, "rev-vdW-DF2": -8.8, "RPBE": -17.2, "ωB97M-V on a cluster": -11.1}, "spread_in_decades": 2.8}, {"celsius": 250, "log10_per_second": {"r²SCAN+rVV10": -3.7, "HSE06-D3(BJ)": -5.1, "rev-vdW-DF2": -4.0, "RPBE": -8.8, "ωB97M-V on a cluster": -5.3}, "spread_in_decades": 1.6}, {"celsius": 600, "log10_per_second": {"r²SCAN+rVV10": -1.2, "HSE06-D3(BJ)": -2.1, "rev-vdW-DF2": -1.4, "RPBE": -4.3, "ωB97M-V on a cluster": -2.2}, "spread_in_decades": 1.0}]}, {"of": "From the path's start over the saddle. The molecule can desorb instead, so this doesn't rank gases by how readily they react. ", "rates": [{"celsius": 25, "log10_per_second": {"r²SCAN+rVV10": -8.3, "HSE06-D3(BJ)": -9.7, "rev-vdW-DF2": -7.9, "RPBE": -11.7, "ωB97M-V on a cluster": -9.8}, "spread_in_decades": 1.9}, {"celsius": 250, "log10_per_second": {"r²SCAN+rVV10": 0.5, "HSE06-D3(BJ)": -0.3, "rev-vdW-DF2": 0.7, "RPBE": -1.4, "ωB97M-V on a cluster": -0.3}, "spread_in_decades": 1.0}, {"celsius": 600, "log10_per_second": {"r²SCAN+rVV10": 5.2, "HSE06-D3(BJ)": 4.7, "rev-vdW-DF2": 5.3, "RPBE": 4.0, "ωB97M-V on a cluster": 4.7}, "spread_in_decades": 0.6}]}, {"of": "Backwards from the path's end over the saddle. ", "rates": [{"celsius": 25, "log10_per_second": {"r²SCAN+rVV10": -33.7, "HSE06-D3(BJ)": -34.0, "rev-vdW-DF2": -28.5, "RPBE": -31.8, "ωB97M-V on a cluster": -34.8}, "spread_in_decades": 6.3}, {"celsius": 250, "log10_per_second": {"r²SCAN+rVV10": -14.0, "HSE06-D3(BJ)": -14.2, "rev-vdW-DF2": -11.0, "RPBE": -12.9, "ωB97M-V on a cluster": -14.6}, "spread_in_decades": 3.6}, {"celsius": 600, "log10_per_second": {"r²SCAN+rVV10": -3.5, "HSE06-D3(BJ)": -3.6, "rev-vdW-DF2": -1.7, "RPBE": -2.9, "ωB97M-V on a cluster": -3.9}, "spread_in_decades": 2.2}]}]}, "notes": ["A separate search over sites and conformers found no product of this equation alone that lies more than 0.05 eV below this path's."], "states": {"about": "All of these are r²SCAN+rVV10's, unless a key names another method. An atom's number is its place in the cell, and a bonded neighbour is any atom within about 1.3 times the sum of the covalent radii, which at a saddle can be a mere contact. Energies count from the surface before the step, with any arriving gas far away. An imaginary wavenumber is from DFT's curvature along a direction that the optimiser's model gave, so its size is roughly a lower limit. Stiff vibrations are the harmonic ones above 1300 cm⁻¹, of the atoms around the reacting bonds alone. A slab's gap and edges are those of the whole thin slab at its k-points, surface states and underside included, so they aren't the material's own. Where a molecule has no bound empty level, its LUMO is a state of its box. The dipole is the whole cell's, and is positive where its positive end is on top. Bader's charges are from VASP's smooth valence density, in basins that critic2 found, and in tests lay up to 0.23 e from those of our DFT code (about 6% of Si's, and 10% of H's). ", "in_order": [{"state": "the surface before the step", "is": "a minimum", "lengths_Å": {"Si72–O91": 1.65}, "bonded_neighbours_Å": {"Si72": "F94 1.58, O60 1.63, O70 1.63, O91 1.65", "O91": "Si74 1.65, Si72 1.65"}, "bader_charges_e": {"Si72": 3.26, "O91": -1.61}, "gap_eV": {"r²SCAN+rVV10": 5.83, "HSE06-D3(BJ)": 6.94}, "band_edges_from_the_vacuum_eV": {"r²SCAN+rVV10": {"highest_filled": -8.04, "lowest_empty": -2.21}, "HSE06-D3(BJ)": {"highest_filled": -8.98, "lowest_empty": -2.03}}, "dipole_e_Å": -0.43, "angles_deg": {"Si72–O91–Si74": 142}}, {"state": "the arriving gas", "is": "a molecule of HF", "lengths_Å": {"F95–H96": 0.92}, "stiff_vibrations_per_cm": [4055], "bonded_neighbours_Å": {"F95": "H96 0.92", "H96": "F95 0.92"}, "bader_charges_e": {"F95": -0.77, "H96": 0.77}, "homo_lumo_gap_eV": {"r²SCAN+rVV10": 9.72, "HSE06-D3(BJ)": 10.73}}, {"state": "the path's start", "is": "a minimum", "energy_eV": -0.63, "lengths_Å": {"Si72–F95": 4.07, "O91–H96": 2.79, "F95–H96": 0.96, "Si72–O91": 1.66}, "stiff_vibrations_per_cm": [3273], "bonded_neighbours_Å": {"Si72": "F94 1.57, O70 1.62, O60 1.63, O91 1.66", "O91": "Si74 1.64, Si72 1.66", "F95": "H96 0.96", "H96": "F95 0.96"}, "bader_charges_e": {"Si72": 3.26, "O91": -1.61, "F95": -0.8, "H96": 0.77, "sum over the atoms from the gas": -0.04}, "gap_eV": {"r²SCAN+rVV10": 5.83, "HSE06-D3(BJ)": 6.97}, "dipole_e_Å": -0.66}, {"state": "the saddle", "is": "a saddle", "energy_eV": 0.65, "lengths_Å": {"Si72–F95": 2.0, "O91–H96": 1.19, "F95–H96": 1.15, "Si72–O91": 1.87}, "angles_deg": {"H96–F95–Si72": 76, "O91–Si72–F95": 68, "F95–H96–O91": 136, "Si72–O91–H96": 81}, "imaginary_wavenumber_per_cm": 500, "stiff_vibrations_per_cm": [1880], "bonded_neighbours_Å": {"Si72": "F94 1.57, F95 2.00, O70 1.64, O60 1.65, O91 1.87", "O91": "H96 1.19, Si74 1.67, Si72 1.87", "F95": "H96 1.15, Si72 2.00", "H96": "F95 1.15, O91 1.19"}, "bader_charges_e": {"Si72": 3.25, "O91": -1.54, "F95": -0.79, "H96": 0.7, "sum over the atoms from the gas": -0.1}, "gap_eV": {"r²SCAN+rVV10": 5.52, "HSE06-D3(BJ)": 6.65}, "dipole_e_Å": -0.51, "other_bonds_since_the_reactants": "O50–Si71 formed"}, {"state": "the path's end", "is": "a minimum", "energy_eV": -2.17, "lengths_Å": {"Si72–F95": 1.58, "O91–H96": 0.96, "F95–H96": 2.82, "Si72–O91": 3.58}, "stiff_vibrations_per_cm": [3824], "bonded_neighbours_Å": {"Si72": "F94 1.58, F95 1.58, O60 1.59, O70 1.60", "O91": "H96 0.96, Si74 1.60", "F95": "Si72 1.58", "H96": "O91 0.96"}, "bader_charges_e": {"Si72": 3.27, "O91": -1.5, "F95": -0.85, "H96": 0.72, "sum over the atoms from the gas": -0.13}, "gap_eV": {"r²SCAN+rVV10": 5.87, "HSE06-D3(BJ)": 7.0}, "dipole_e_Å": -0.68}]}, "structures": {"about": "Positions in Å of the reacting groups and the atoms that hold them, with the vacuum along +z. The minima and saddles are r²SCAN+rVV10's. The slab is periodic in its plane, so two bonded atoms may be printed a cell apart.", "the path's start": "O60 8.06 5.89 13.14; O70 9.81 6.14 15.11; Si72 8.30 5.68 14.74; Si74 7.51 2.65 14.74; O91 7.86 4.17 15.27; F94 7.33 6.65 15.52; F95 10.85 2.91 16.30; H96 10.05 2.55 15.90", "the saddle": "O60 7.92 5.87 13.18; O70 9.66 6.57 14.84; Si72 8.19 5.86 14.81; Si74 7.23 2.67 14.55; O91 7.43 4.19 15.21; F94 7.11 6.81 15.45; F95 8.71 5.21 16.63; H96 8.00 4.40 16.23", "the path's end": "O60 8.13 6.00 13.04; O70 9.84 6.85 14.98; Si72 8.70 5.82 14.52; Si74 7.22 2.22 14.94; O91 6.87 3.21 16.15; F94 7.49 5.90 15.54; F95 9.31 4.36 14.66; H96 6.86 4.16 16.04"}, "notes_on_the_results": {"doubts": ["By the saddle, O50–Si71 formed too. The equation doesn't show that, and the energies include it."]}, "run_times": ["search for the lowest product with the learned potential PET-MAD and D3(BJ) (96 atoms): 661 s on 16 vCPUs (AMD EPYC).", "search for the step's paths with the learned potential PET-MAD and D3(BJ) (96 atoms): 3,740 s on 16 vCPUs (AMD EPYC).", "starts for a second search with the learned potential PET-MAD and D3(BJ) (96 atoms): 557 s on 8 vCPUs (AMD EPYC).", "searches for saddles and their ends with a learned potential, and not DFT (96 atoms): 76 s on one shared H100.", "single points on a second search's paths with the learned potential PET-MAD and D3(BJ) (96 atoms): 80 s on 4 vCPUs (Intel Xeon).", "first guesses at the step's saddles with the learned potential PET-MAD and D3(BJ) (96 atoms): 296 s on 16 vCPUs (Intel Xeon).", "relaxations with a learned potential, and not DFT (96 atoms): 69 s on one shared H100.", "checks of the proposed structures with the learned potential PET-MAD and D3(BJ) (96 atoms): 22 s on 8 vCPUs (Intel Xeon).", "search for adsorbed complexes with the learned potential PET-MAD and D3(BJ) (96 atoms): 485 s on 16 vCPUs (AMD EPYC).", "single points of a molecule or a capped cluster in HSE06-D3(BJ), ωB97M-V, r²SCAN+rVV10, in a triple-zeta basis, in PySCF, 4 runs (26 to 28 atoms): 311 to 476 s each on 16 vCPUs (AMD EPYC, Intel Xeon).", "single points of a molecule or a capped cluster in HSE06-D3(BJ), ωB97M-V, r²SCAN+rVV10, in a triple-zeta basis, in PySCF (2 atoms): 10 s on 8 vCPUs (AMD EPYC)."]}